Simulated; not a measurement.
{"formula": "Ca2Ni16In", "space_group": "R3m", "property": "plasma frequency and Fermi velocity", "method": {"name": "r²SCAN", "program": "The DFT code and BoltzTraP2 26.3.1", "known_error": "In our tests on 28 metals, its plasma frequencies missed the measured ones by 13% in the median and were mostly too high, most of all in the magnets Fe and FeSn, at 1.7 and 2.6 times the measured."}, "notes": ["BoltzTraP2 interpolated the bands from 2128 irreducible k-points. The sums over the Fermi surface are at 300 K, without spin–orbit coupling. The plasma frequency is Drude's, unscreened. All electrons are taken to have one mean free path λ, which isn't calculated. Correlations that make electrons heavier are left out.", "These are the figures of the magnetic order that is given, and can change much with that order.", "The remaining notes are on the crystal's structure and ground state.", "r²SCAN can give a metal moments that are too large, or that the real one lacks, and can choose the wrong order."], "structure": {"cell": {"a": 8.344, "c": 12.058}, "sites": [["Ca", "3a", 0, 0, 0], ["Ca", "3a", 0, 0, 0.3041], ["Ni", "3a", 0, 0, 0.5399], ["Ni", "9b", 0.1624, 0.8376, 0.4811], ["Ni", "9b", 0.1684, 0.8316, 0.137], ["Ni", "9b", 0.1679, 0.8321, 0.8264], ["Ni", "18c", -0.0003, 0.2976, 0.6469], ["In", "3a", 0, 0, 0.7444]], "relaxed_in": "r²SCAN", "starting_structure": "a calculated one from the Alexandria database"}, "values": {"plasma_frequency_eV": 3.09, "rms_fermi_velocity_1e5_m_per_s": 2.08, "resistivity_times_mean_free_path_1e-16_ohm_m2": 16.1, "lowest_plasma_frequency_eV": 2.89, "highest_plasma_frequency_eV": 3.18, "resistivity_times_mean_free_path_along_best_axis_1e-16_ohm_m2": 15.8, "resistivity_times_mean_free_path_along_worst_axis_1e-16_ohm_m2": 16.6, "spin_polarisation_of_current_percent": 65}, "ground_state": {"method": "r²SCAN", "program": "dft", "energy_above_hull_meV_per_atom": 40, "magnetic_order": "ferromagnetic"}, "notes_on_the_results": {"notes": ["The plasma frequency is 3.18 eV in the ab plane and 2.89 along c, with a root mean square of 3.09.", "The resistivity times λ is 15.8 × 10⁻¹⁶ Ω m² in the ab plane and 16.6 along c, with a harmonic mean of 16.1.", "The mean plasma frequency is 2.81 eV for the majority spin and 1.29 eV for the minority spin, which add in squares. In these sums the two spins have 0.16 and 0.92 states per eV and atom, with root-mean-square velocities of 4.98 and 0.94 × 10⁵ m/s. With one relaxation time, the current's spin polarisation is 65%, in favour of the majority spin."]}, "run_times": {"this_property": ["r²SCAN single point with band energies, 24 runs (19 atoms, 400 k-points, spin-polarised): from 64 s (bands at 224 k-points) to 6.5 min (bands at 236 k-points) on 16 vCPUs, summing to 76 min.", "BoltzTraP2, band interpolation and Boltzmann transport, 5 runs (19 atoms): from 6 s (25 bands, 50 irreducible k-points) to 38 s (27 bands, 2,128 irreducible k-points) on 4 vCPUs (AMD EPYC), summing to 75 s.", "Together these used 20 vCPU-hours."]}}